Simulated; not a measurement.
{"formula": "V2GeN", "space_group": "R-3m", "property": "magnetocrystalline anisotropy and orbital moments", "method": {"name": "r²SCAN with spin–orbit coupling, in the projected form, by second variation, summed by tetrahedra", "program": "dft", "known_error": "On 20 ferromagnetic metals in our tests, given their measured structures and orders, it had the measured easy direction for 16 and the anisotropy constant within a factor of two for 10, but another order can reverse its sign. r²SCAN has no unique form for spins that can tilt. On 60 random magnets with small cells, in the DFT code but with smearing, older PAW data and coarser k-meshes, the spin–orbit part in its multicollinear form, which we trust less, differed from the projected form's by a median of 21%, and had the other sign for 6. In the projected form, second variation came within 10% of self-consistent runs for 56 of the 58 of those that had both."}, "notes": ["In the calculated order, spins are opposed in all of the V–V pairs at 2.72 Å and in none at 3.01 Å. The real crystal's pattern can be another.", "The anisotropy is for 0 K, and includes the dipolar energy. We haven't tested the orbital moments against measurements.", "The remaining notes are on the crystal's structure and ground state.", "r²SCAN can give a metal moments that are too large, or that the real one lacks, and can choose the wrong order."], "structure": {"cell": {"a": 3.007, "c": 18.588}, "sites": [["V", "6c", 0, 0, 0.2229], ["Ge", "3a", 0, 0, 0], ["N", "3b", 0, 0, 0.5]], "relaxed_in": "r²SCAN", "starting_structure": "a calculated one from the Alexandria database"}, "values": {"anisotropy_constant_MJ_per_m3": -0.089, "anisotropy_energy_meV_per_magnetic_atom": -0.013, "easy_plane_at_right_angles_to": "c", "direction_is_clear_of_the_k_point_error": true, "orbital_moments_μB": {"spins along c": {"V": -0.013}, "spins along [110]": {"V": -0.014}}}, "ground_state": {"method": "r²SCAN", "program": "dft", "energy_above_hull_meV_per_atom": 67, "magnetic_order": "antiferromagnetic"}, "notes_on_the_results": {"notes": ["Spin–orbit coupling is added to the collinear state by second variation. In r²SCAN the spin moments within atomic spheres are V ±1.22, Ge ±0.04 μB.", "The spins lie in the plane at right angles to c. Along c they cost 0.0134 meV per magnetic atom more, so K = −0.089 MJ/m³, to within about 0.009 from the k-points and how they are summed.", "In meV per magnetic atom, the energy along [110] less that along c is made of +0.0228 from spin–orbit coupling in second variation with smearing, +0.0015 from removing the smearing and −0.0378 from the dipolar fields between the atoms (without a sample's shape). Half the change in each element's spin–orbit energy is V +0.0094, Ge +0.0132, N +0.0004. That splits what two elements cause together equally between them, and would add up to the first part if second order were exact.", "Orbital moments are means over a site's atoms, projected on orthogonalised (Löwdin) atomic orbitals, in second variation, and positive where parallel to the atom's spin.", "The dipolar part is summed over the spin density of the run without spin–orbit coupling. It leaves out each atom's field on itself, taking an atom to be all the points that lie nearest to it. With touching spheres as the atoms, it would be −0.0349 meV per magnetic atom, in place of −0.0378.", "In its projected form, r²SCAN sees the spin density only along the direction that is being tested, so a tilt of the spins away from that direction has no exchange field.", "The finest k-mesh has 3,456 points. The directions' energies are summed on it by tetrahedra, which have no smearing but converge more slowly with the k-mesh. The density, the spin and orbital moments and the elements' shares have a Gaussian smearing of 0.1 eV. The PAW data and the cutoff, of 561 eV, are the defaults of the DFT code.", "The remaining notes are on the crystal's structure and ground state.", "The crystal's relaxation began in space group C2/m with 4 atoms in the primitive cell, and ended within 0.03 Å of the higher symmetry of space group R-3m.", "Another structure of this formula, one from OQMD in space group P6_3/mmc, lies 19 meV per atom below the crystal."]}, "run_times": {"this_property": ["r²SCAN single point (8 atoms, 432 k-points, spin-polarised): 14 s on 4 vCPUs (Intel Xeon).", "NumPy and SciPy, dipolar sum over the spin density: 2 s on 4 vCPUs (Intel Xeon).", "r²SCAN single point with force-theorem magnetic anisotropy, continued from the converged state (8 atoms, 432 k-points, 3,456-point k-mesh for the non-self-consistent bands, spin-polarised): 4.1 min on 4 vCPUs (Intel Xeon).", "Together these used 17 vCPU-minutes."]}}